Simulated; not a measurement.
{"formula": "Rh3IrPt2", "space_group": "P4/mmm", "property": "band gap", "method": {"name": "HSE06, without phonons or spin–orbit coupling", "program": "dft", "known_error": "In our tests HSE06 closed several narrow gaps, of up to 0.3 eV, and an optical one of 0.75 eV. A zero can also be false where the real crystal has a lower symmetry."}, "notes": ["The remaining notes are on the crystal's structure and ground state.", "The magnetic orders were compared without spin–orbit coupling, which is strong on Rh, and can change which is lowest.", "r²SCAN can give a metal moments that are too large, or that the real one lacks, and can choose the wrong order."], "caution": "The crystal's structure or ground state is in some doubt; see the notes after the results.", "structure": {"cell": {"a": 2.719, "c": 11.647}, "sites": [["Rh", "1a", 0, 0, 0], ["Rh", "2g", 0, 0, 0.3404], ["Ir", "1d", 0.5, 0.5, 0.5], ["Pt", "2h", 0.5, 0.5, 0.1686]], "relaxed_in": "r²SCAN", "starting_structure": "a calculated one from the Alexandria database"}, "values": {"band_gap_eV": 0.0}, "ground_state": {"method": "r²SCAN", "program": "dft", "energy_above_hull_meV_per_atom": 7, "band_gap_eV": 0.0, "band_gap_with_spin_orbit_eV": 0.0, "magnetic_order": "antiferromagnetic", "kind_of_order_is_decided_in_this_method": false}, "notes_on_the_results": {"notes": ["The remaining notes are on the crystal's structure and ground state.", "The magnetic order is undecided, since the lowest states are too close to rank with confidence."]}, "run_times": {"this_property": ["HSE06 single point with band energies (12 atoms, 98 k-points, bands at 7 k-points, spin-polarised): 64 s on 16 vCPUs (AMD EPYC).", "HSE06 single point (12 atoms, 98 k-points, spin-polarised): 47 s on 16 vCPUs (AMD EPYC).", "Together these used 30 vCPU-minutes."]}}